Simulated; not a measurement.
{"formula": "Ce(H2PO2)3·H2O", "space_group": "P-1", "property": "a calculation that gave no result", "of": {"calculation": "harmonic phonons", "settings": {"functional": "r2SCAN", "listed": true}}, "method": {"name": "harmonic phonons, for the crystal as relaxed in r²SCAN+rVV10", "program": "dft"}, "notes": ["The remaining notes are on the crystal's structure and ground state.", "r²SCAN leaves the 4f electron of trivalent Ce at the Fermi level, which can make an insulator a metal. A partly filled 4f shell has several states in r²SCAN, and a calculation can end in one that is up to 0.1 eV per atom above the lowest.", "r²SCAN+rVV10 can choose the wrong magnetic order, or give one to a crystal that really has none."], "caution": "The crystal's structure or ground state is in some doubt; see the notes after the results.", "structure": {"cell": {"a": 7.096, "b": 7.941, "c": 8.68, "alpha": 109.99, "beta": 98, "gamma": 105.84}, "sites": [["Ce", "2i", 0.1517, 0.3132, 0.3726], ["H", "2i", 0.0561, 0.3553, 0.8787], ["H", "2i", 0.1922, 0.7907, 0.4685], ["H", "2i", 0.1751, 0.9958, 0.5483], ["H", "2i", 0.2288, 0.1707, 0.9155], ["H", "2i", 0.3545, 0.6539, 0.9216], ["H", "2i", 0.3744, 0.8867, 0.8319], ["H", "2i", 0.4549, 0.8614, 0.2539], ["H", "2i", 0.4486, 0.5653, 0.1246], ["P", "2i", 0.0337, 0.1866, 0.9068], ["P", "2i", 0.3543, 0.6927, 0.7748], ["P", "2i", 0.4675, 0.7018, 0.2866], ["O", "2i", -0.0103, 0.2173, 0.0782], ["O", "2i", 0.1176, 0.9788, 0.2451], ["O", "2i", 0.1377, 0.8698, 0.5523], ["O", "2i", 0.1513, 0.5706, 0.6466], ["O", "2i", 0.285, 0.63, 0.3482], ["O", "2i", 0.323, 0.2443, 0.603], ["O", "2i", 0.4646, 0.337, 0.2882]], "relaxed_in": "r²SCAN+rVV10", "starting_structure": "a measured one from the Crystallography Open Database"}, "ground_state": {"method": "r²SCAN+rVV10", "program": "dft", "energy_above_hull_meV_per_atom": 54, "magnetic_order": "ferromagnetic", "kind_of_order_is_decided_in_this_method": false}, "notes_on_the_results": {"notes": ["It was stopped before it finished.", "The remaining notes are on the crystal's structure and ground state.", "The magnetic order is undecided, since the lowest states are too close to rank with confidence.", "Beside the open 4f shell of trivalent Ce, the gap in r²SCAN+rVV10 usually opens at the 4f levels, and one of this size was typically a third of HSE06's in our tests."]}, "run_times": {"this_calculation": ["r²SCAN+rVV10 single point, 59 runs (spin-polarised): from 14 min (38 atoms, 64 k-points) to 1.9 h (76 atoms, 32 k-points) on 16 vCPUs, summing to 33 h.", "r²SCAN+rVV10 single point, 58 runs (76 atoms, 32 k-points, spin-polarised): 17 to 56 min each on 32 vCPUs, summing to 32 h.", "r²SCAN+rVV10 single point, with its SCF unconverged, 133 runs (spin-polarised): from 16 min (38 atoms, 64 k-points) to 50 min (76 atoms, 32 k-points) on 16 vCPUs, summing to 79 h.", "PBEsol+U single point (38 atoms, 36 k-points, spin-polarised): 2.6 min on 16 vCPUs (AMD EPYC).", "Together these used 2814 vCPU-hours."]}}